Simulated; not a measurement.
{"property": "XPS core-level shifts at a defect", "host": "tetragonal SrTiO₃", "formula": "SrTiO3", "space_group": "I4/mcm", "defect": "Hf on a site of Ti", "symbol": "Hf_Ti(0)", "charge": 0, "series": ["Core-level shifts of the host's atoms around a guest on a site of Ti in tetragonal SrTiO₃"], "method": "Every value is calculated by DFT, and not measured, in the plane-wave PAW program VASP 6.6.1. The cell has 130 sites, on a lattice from r²SCAN in our DFT code, with one mean-value k-point, a cutoff of 410 eV and the PAW files Hf_sv_GW, O, Sr_sv and Ti_sv. The start is the lowest state of this charge in an earlier search of many sites, shapes and spins, in r²SCAN and HSE06. Its relaxation is in the meta-GGA r²SCAN, as a closed shell. That state's bonds, charges and core levels are used to choose at most three atoms, within 5.5 Å of the defect. On that structure, r²SCAN, the screened hybrid HSE06 and the GGA PBEsol give each one's binding energy as the difference of two total energies (ΔSCF), without and with a whole core hole. Its electron leaves the cell, the valence electrons relax, and the atoms and the other core electrons are held. The hole has no spin, and there is no spin–orbit coupling. Such an energy holds a constant of the PAW file, so only its shift is given, from a reference in the same supercell. Our own code aligns each cell with the perfect one by its far atoms' core levels, and takes out the potential of a charged defect's images, as Kumagai and Oba's point charges (Phys. Rev. B 89, 195205) in the crystal's calculated static permittivity. Bader charges are from critic2, with the smooth valence density summed in the whole density's basins, so they can differ from all-electron ones. The warm-ups start from neutral atoms' density, which in a charged cell draws a harmless warning from VASP's mixer (BRMIX).", "definitions": "A positive shift is to a higher binding energy. It's that between two peaks of one sample, with one Fermi level, in the limit of few defects. A defect that moves the Fermi level also moves all the peaks together, which isn't counted. A charged defect's own potential is counted, with no screening by free carriers or by a nearby defect of the other sign. The initial-state part is from the Kohn–Sham core level in the ground state, and the screening part is the rest, which is negative where the electrons screen the hole better than at the reference. The final state is the one that an SCF with a closed shell reached, and there are no satellites, widths or intensities. Few atoms lie beside a dilute defect, so a shift doesn't show that its peak could be seen. A small v is a vacancy.", "lab_check": "This method missed its lab check, whose mark was a mean miss of 25%. On 36 shifts of a host's atom with one or two known bonds changed, r²SCAN's mean miss was 0.63 eV, or 56% of the measured shifts' mean size (59% in HSE06 and 52% in PBEsol). Of the 34 that were measured at 0.3 eV or more, it gave 33 the right sign and 1 almost no shift, but it gave the smaller shift of Si–H in silicon the wrong sign. All are lines of O, C, Si, Ge or As, so no metal's line was checked, and none was measured at a lone defect in a bulk crystal. They are of the same bond at a surface, at an interface or in a film, where its strain, screening and charge differ. Our shift was too large in 13 of the 14 where our defect was charged (mostly O–H), and too small in 15 of the 22 where it was neutral. On 6 shifts between two forms of a guest, mostly in heavily doped or implanted samples, r²SCAN's mean miss was 2.55 eV (89%), with every sign right. Most of that miss is from two shifts in SiO₂ between forms of opposite charge, which it made about 2.5 times too large.", "known_error": "In our tests in r²SCAN, a cell about twice as large moved 35 shifts at 16 charged defects by a mean 0.02 eV (1.5% of their mean size) and at most 0.08, and 12 shifts at 6 neutral ones by a mean 0.04 eV (6%) and at most 0.15, at a deep defect in silicon. A cutoff of 600 eV with harder PAW files for the light elements moved 20 shifts by a mean 0.01 eV (0.7%). Like atoms' core levels in the perfect cells differ by up to 0.04 eV, and mostly by under 0.01, so a shift of under 0.1 eV means little. Searching 47 defects again, with three times the random moves, found a state that was over 0.1 eV lower at 5 of their 154 stable charges (3%), all in oxides.", "notes": ["Hf's own line isn't given, as this defect is the reference for Hf's other forms in this crystal."], "lines": [{"line": "O 1s", "atom": "O2", "which": "the O whose bonds the defect changes most, or one of several such, which is on or near a site of its own, 2.0 Å from the nearest part of the defect", "neighbours_in_r²SCAN": "1 Ti at 1.93 Å, 1 Hf at 2.03 Å and 4 Sr at 2.65 to 2.95 Å", "Bader_charge_in_r²SCAN_e": -1.34, "against": "the line of O on the same kind of site in the perfect crystal", "shift_eV": {"r²SCAN": 0.15, "HSE06": 0.13, "PBEsol": 0.14}, "shift_from_the_mean_line_of_all_its_sites_eV": {"r²SCAN": 0.16, "HSE06": 0.14, "PBEsol": 0.15}, "agreement_between_methods": "The three methods agree on the sign. They span 0.02 eV, or 14% of their mean size.", "parts_in_r²SCAN_eV": {"initial_state": -0.06, "screening": 0.21}, "alignment_and_images_included_in_r²SCAN_eV": 0.06, "reference_sites_in_r²SCAN": [{"share": 0.67, "neighbours": "2 Ti at 1.96 Å and 4 Sr at 2.67 to 2.85 Å", "Bader_charge_e": -1.31, "shift_from_the_mean_eV": 0.0}, {"is_this_atom's": true, "share": 0.33, "neighbours": "2 Ti at 1.96 Å and 4 Sr at 2.76 Å", "Bader_charge_e": -1.31, "shift_from_the_mean_eV": 0.01}]}, {"line": "Sr 3d", "atom": "Sr15", "which": "the Sr whose bonds the defect changes most, or one of several such, which is on or near a site of its own, 3.4 Å from the nearest part of the defect", "neighbours_in_r²SCAN": "12 O at 2.63 to 2.95 Å", "Bader_charge_in_r²SCAN_e": 1.62, "against": "the line of Sr in the perfect crystal", "shift_eV": {"r²SCAN": 0.05, "HSE06": 0.05, "PBEsol": 0.04}, "agreement_between_methods": "The three methods agree that it's within 0.1 eV of zero. They span 0.01 eV.", "parts_in_r²SCAN_eV": {"initial_state": 0.05, "screening": 0.0}, "alignment_and_images_included_in_r²SCAN_eV": 0.06, "reference_sites_in_r²SCAN": [{"neighbours": "12 O at 2.67 to 2.85 Å", "Bader_charge_e": 1.63}]}], "structure_in_r²SCAN": {"shape": "One Hf lies on a 6-fold site of Ti, with 6 O at 2.03 to 2.04 Å.", "largest_force_eV_per_Å": 0.03, "triplet_above_the_closed_shell_at_this_structure_and_k_point_eV": 2.65, "nearest_and_most_shifted_atoms": {"columns": "atom, x, y and z (Å from the defect's middle), Bader charge (e), and initial-state shift (eV; O 1s, Sr 3d and Ti 2p) from its own site in the perfect crystal, or for one of the defect's own atoms from its reference", "rows": ["Hf1 0.000 0.000 0.000 +2.56 –", "O2 0.000 0.151 -2.023 -1.34 -0.06", "O3 1.534 1.322 0.141 -1.34 -0.05", "O4 1.299 -1.559 -0.081 -1.34 -0.04", "O5 -1.324 1.546 0.116 -1.33 -0.03", "O6 -1.567 -1.304 -0.099 -1.33 -0.02", "O7 -0.034 -0.165 2.037 -1.33 -0.03", "Sr8 -2.788 0.002 1.974 +1.62 +0.04", "Sr9 0.018 -2.805 1.974 +1.62 +0.05", "Sr10 -2.786 0.009 -2.009 +1.62 +0.03", "Sr11 0.018 2.807 1.981 +1.62 +0.04", "Sr12 2.802 0.004 -1.992 +1.62 +0.07", "Sr13 0.008 2.799 -1.999 +1.62 +0.06", "Sr14 2.814 -0.004 1.982 +1.62 +0.03", "Sr15 0.009 -2.801 -2.001 +1.62 +0.05", "Ti16 -2.772 -2.779 -0.023 +2.30 -0.04", "Ti17 0.015 0.003 -3.950 +2.30 -0.05"]}, "primitive_cell_Å": ["-5.5178 0.0000 0.0000", "0.0000 -5.5178 0.0000", "2.7589 2.7589 3.9129"], "supercell_matrix": [[-2, 1, 0], [-1, -1, 1], [2, 1, 3]], "nearest_image_Å": 12.3}, "run_times": ["r²SCAN relaxation in VASP, with core levels and a triplet's single point (130 atoms): 895 s on 16 vCPUs (AMD EPYC).", "r²SCAN relaxation of the perfect cell in VASP, with core levels and Bader charges (130 atoms): 259 s on 16 vCPUs (AMD EPYC).", "r²SCAN single point in VASP, and its Bader charges in critic2, 2 runs (130 atoms): 213 to 336 s each on 16 vCPUs (AMD EPYC, Intel Xeon).", "r²SCAN single points without a core hole and with each, in VASP, from a semilocal warm-up, 3 runs (130 atoms): 279 to 880 s each on 16 vCPUs (AMD EPYC).", "HSE06 single point without a core hole, in VASP, from a semilocal warm-up, 2 runs (130 atoms): 954 to 1,361 s each on 16 vCPUs (AMD EPYC).", "HSE06 single point with a core hole, in VASP, from a semilocal warm-up, 5 runs (130 atoms): 908 to 1,646 s each on 16 vCPUs (AMD EPYC).", "PBEsol single points without a core hole and with each, in VASP, from a semilocal warm-up, 3 runs (130 atoms): 173 to 394 s each on 16 vCPUs (AMD EPYC).", "PBEsol single point without a core hole, in VASP, from a semilocal warm-up (130 atoms): 203 s on 16 vCPUs (AMD EPYC)."]}